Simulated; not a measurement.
{"formula": "CsY(SeO4)2", "space_group": "P-3m1", "property": "point defect", "of": {"defect": "O vacancy", "site": ["O", "2d", "1/3", "2/3", 0.0866]}, "method": {"name": "r²SCAN supercell at one k-point, searched from several starting structures in PBEsol, corrected for its size, and set against HSE06's band edges", "program": "VASP 6.6.1, with our DFT code for the band edges and the permittivity, and pydefect 0.10.1 for the correction", "known_error": "Seven anion vacancies' levels were 0.6 eV from measured ones on average; formation energies were 0.5 eV off for Schottky and Frenkel pairs, nearly all in halides, and a like calculation of neutral oxygen vacancies was 0.8 eV off."}, "notes": ["Charges from +2 to 0 were calculated, in a supercell of 48 atoms whose images lie 10.3 Å apart. There, at one mean-value k-point, away from Γ, VASP relaxed six defect structures with PBEsol, and then, with r²SCAN, the best at each charge that the defect held. A relaxation stops, often at its first step in the second functional, once it is predicted to gain under 4 meV more in the first or 8 meV in the second, and that gain is counted. One that runs out of steps may have up to 50 meV left. The size correction (after Kumagai and Oba) uses a static permittivity of 5.4 to 6.9 by axis.", "The remaining notes are on the crystal's structure and ground state.", "The gap in r²SCAN is typically 20 to 30% too narrow, by our tests."], "caution": "Some of these results are doubtful; see the notes after them.", "structure": {"cell": {"a": 5.701, "c": 8.629}, "sites": [["Cs", "1a", 0, 0, 0], ["Y", "1b", 0, 0, 0.5], ["Se", "2d", "1/3", "2/3", 0.2735], ["O", "2d", "1/3", "2/3", 0.0866], ["O", "6i", 0.1773, 0.8227, 0.3408]], "relaxed_in": "r²SCAN", "starting_structure": "a calculated one from the Open Quantum Materials Database"}, "values": {"host_band_gap_eV": 6.16, "stable_charges": [2, 1, 0], "further_charges_may_be_stable": true, "transition_levels": [{"charges": "+2/+1", "above_valence_band_eV": 0.07, "below_conduction_band_eV": 6.09}, {"charges": "+1/0", "above_valence_band_eV": 1.05, "below_conduction_band_eV": 5.11}], "formation_energy_with_fermi_level_at_valence_band_top_eV": {"+2": -0.94, "+1": -0.87, "0": 0.17}, "formation_energy_with_fermi_level_in_mid_gap_eV": 0.17, "growth_for_these_energies": {"chemical_potentials_from_elements_at_0_K_eV": {"O": -0.41}, "in_equilibrium_with": ["solid Cs₂SeO₄ from the Materials Project", "solid Y₂(SeO₃)₃ (structure by analogy)"]}, "unpaired_electrons": {"+2": 0, "+1": 1, "0": 0}, "capture_of_a_carrier": {"charge_before": 1, "captures": "electron", "zero_phonon_line_eV": 5.11, "relaxation_energy_eV": 1.34, "mean_phonon_energy_meV": 68, "huang_rhys_factor": null, "classical_barrier_to_nonradiative_capture_eV": 2.64, "emission_peak_if_radiative_eV": 3.77, "emission_width_at_300_K_eV": 0.76}}, "ground_state": {"method": "r²SCAN", "program": "our DFT code", "energy_above_hull_meV_per_atom": 9, "magnetic_order": "none"}, "notes_on_the_results": {"notes": ["The perfect crystal gains by a distortion that a defect or a carrier set off in another calculation, so it is probably unstable at 0 K, and these numbers are for the undistorted form.", "Aligned by the mean electrostatic potential, HSE06's valence-band top lies 0.85 eV below r²SCAN's, and its conduction-band bottom 0.44 eV above r²SCAN's, whose gap is 4.86 eV with the supercell's settings. Unless it is said below, a deep level stays put while those edges move, so its depth changes by that edge's shift.", "At a charge of +2, its nearest Se (at first 1.61 Å away) moves about 0.2 Å outwards. At a charge of +1, with one unpaired electron and 90% of the atoms' spin on three O and one Se, its nearest Se (at first 1.61 Å away) moves about 0.15 Å outwards. At a charge of 0, its nearest Se (at first 1.61 Å away) moves about 0.1 Å inwards.", "By these energies the crystal can't form from O₂ at 1000 K and 1 bar (−1.10 eV for O), so the growth that needs the least of that gas is taken, whether or not it is the best.", "At a charge of +1 the defect can capture an electron from the conduction-band bottom, which frees 5.11 eV. The atoms then move, by 7.3 amu^½ Å in mass-weighted distance, and give 1.34 eV to phonons, so the emission peaks at 3.77 eV. Of that relaxation, 0.47 eV is the correction for the cell's size, mostly for the ions' polarisation beyond it. The motion and its forces are only those within the cell. By the forces that set off that motion, the phonons' mean energy is 68 meV, and so the Huang–Rhys factor is 20. That makes the band 0.71 eV wide at half its height in the cold, and 0.76 eV at 300 K. The two states' parabolas cross 2.6 eV up, which is the classical barrier to capture without light. Any error in HSE06's gap passes into these energies. Stiff modes rule the phonons' mean energy, and far softer ones the atoms' motion, so that Huang–Rhys factor can't be trusted. The electron is taken from its band's edge, though by this method it first traps itself in this crystal, by 1.61 eV, which would lower the zero-phonon line by as much. In our tests in GaN, this method's emission peaks were 0.15 to 0.9 eV too low.", "It didn't settle on every site, so a lower one may have been missed. No run was made at a negative charge, since the search stops where PBEsol shows no level of the defect's own for more electrons, so such a state isn't ruled out. That near the valence-band top, and at so high a charge, (+2/+1) may not lie in the gap at all, given the error of the correction for the cell's size.", "At a charge of +2, the Se that has lost its O may regain a fourth bond by sharing an anion from nearby. Two thirds of such vacancies relaxed to that form in our runs, but no starting structure had it, and this one may have missed it. Of eight that missed it and were repeated in a larger supercell, two reached it there, in zircon-type YVO₄ and ScVO₄, and their energies fell by 1.7 and 1.0 eV. So here the energy at +2 may be too high, and a level too low or missing.", "With the Fermi level less than 0.87 eV above the valence-band top its energy is below zero, so it would form until it had pushed the Fermi level back.", "The level (+2/+1) lies inside r²SCAN's own valence band, and would leave the gap if it moved with that edge to HSE06's. By this method, the last hole at a charge of +2 and +1 is bound hardly more deeply, if at all, than one that traps itself in the perfect crystal, which gains 1.25 eV with its self-interaction avoided. So it may belong or pass to the host, and those charges may not be stable. HSE06 often makes so wide a gap too narrow, by a few tenths of an eV or, in the widest, by over 2 eV, so levels may lie further from one edge or both than is given, and one just inside the true gap may be missed. The edges' error also passes into the formation energies of charged states, and of those with a shallow or localised carrier.", "The remaining notes are on the crystal's structure and ground state.", "The crystal lies 9 meV per atom above another structure of this formula, one from Alexandria in space group P-3."]}, "run_times": {"this_property": ["Our DFT code, r²SCAN single point (12 atoms, 48 k-points): 8 s on 4 vCPUs (Intel Xeon).", "Our DFT code, HSE06 single point with band energies (12 atoms, 36 k-points, bands at 2 k-points): 37 s on 16 vCPUs (Intel Xeon).", "Our DFT code, r²SCAN single point with band energies (12 atoms, 100 k-points, bands at 4 k-points): 11 s on 4 vCPUs (Intel Xeon).", "Our DFT code, r²SCAN DFPT Γ-point phonons, permittivity and Born charges with their ground state (12 atoms, 48 k-points, further k-points of its own for the field's response): 26 s on 16 vCPUs (Intel Xeon).", "pydefect, finite-size charge corrections, 8 runs: 2 to 3 s each on 4 vCPUs (AMD EPYC), summing to 17 s.", "Its runs, timed or not, include those on the perfect crystal, and any on an element, but not those behind its hull of competing phases."]}}